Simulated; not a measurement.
{"formula": "Y8NiZn2", "space_group": "C2/m", "property": "relaxed structure and formation energy", "method": {"name": "r²SCAN", "program": "dft", "known_error": "On magnetic metals in our tests, it missed measured formation enthalpies by 0.08 eV per atom and volumes by 2% on average. Its competing phases and elements may have used any of our builds. Put on one zero, their energies agreed within 0.13 meV per atom in nine of ten, but about one magnetic run in fifty ended in another state."}, "notes": ["A learned potential took the relaxation's first steps, and DFT finished it. No distortion of lower symmetry was looked for, except any that an order of spins or orbitals brings, so the crystal may be unstable against one.", "The hull is built from a list of measured and predicted phases of these elements, in the same method. Most of those were relaxed by a learned potential and then loosely by DFT, which in a few left the potential's cell as it was.", "In our tests the cohesive energies of 22 transition metals missed by 0.4 eV per atom on average, and a compound carries its elements' errors in proportion.", "The states at the Fermi level are averaged over about 0.1 eV.", "A label such as Y1 counts that element's sites, in the structure's order.", "The formation energy is relative to hcp Y (ferromagnetic in r²SCAN, unlike the real metal; the moments lower that metal by about 40 meV per Y atom), ferromagnetic fcc Ni and hcp Zn.", "Our list of phases has no other structure of this formula, so none was compared.", "r²SCAN can give a metal moments that are too large, or that the real one lacks, and can choose the wrong order."], "structure": {"cell": {"a": 17.726, "b": 5.118, "c": 6.736, "beta": 106.8}, "sites": [["Y", "4i", 0.0886, 0, 0.4396], ["Y", "4i", 0.1612, 0, 0.9718], ["Y", "4i", 0.2991, 0, 0.6775], ["Y", "4i", 0.4718, 0, 0.2085], ["Ni", "2a", 0, 0, 0], ["Zn", "4i", 0.3152, 0, 0.2713]], "relaxed_in": "r²SCAN", "before_relaxation": {"source": "a calculated one from the Alexandria database", "space_group": "C2/m", "cell": {"a": 17.566, "b": 5.119, "c": 6.728, "beta": 104.38}, "sites": [["Y", "4i", 0.0894, 0, 0.4402], ["Y", "4i", 0.1571, 0, 0.9669], ["Y", "4i", 0.2969, 0, 0.6804], ["Y", "4i", 0.4726, 0, 0.2166], ["Ni", "2a", 0, 0, 0], ["Zn", "4i", 0.31, 0, 0.2653]]}}, "values": {"formation_energy_eV_per_atom": -0.163, "energy_above_hull_meV_per_atom": 61, "cohesive_energy_eV_per_atom": 3.85, "band_gap_eV": 0.0, "states_at_fermi_level_per_eV_per_atom": 0.49, "unenhanced_sommerfeld_coefficient_mJ_per_K2_per_mol_of_atoms": 1.15, "density_g_per_cm3": 5.11, "volume_Å3_per_atom": 26.59, "magnetic_order": "antiferromagnetic", "kind_of_order_is_decided_in_this_method": true, "net_moment_μB_per_formula_unit": 0.0, "dimensions_of_bonding": 3, "is_polar": false, "nearest_neighbours_Å": {"Y–Zn": 2.83, "Y–Ni": 2.92}, "neighbours": {"Y1": "1 Ni at 2.92 Å, 2 Zn at 3.37 Å and 10 Y at 3.38 to 3.84 Å", "Y2": "3 Zn (1 at 2.89 and 2 at 3.13 Å), 1 Ni at 2.92 Å and 7 Y at 3.42 to 3.73 Å", "Y3": "3 Zn (1 at 2.83 and 2 at 3.34 Å) and 8 Y at 3.42 to 3.61 Å", "Y4": "1 Zn at 2.93 Å, 2 Ni at 3.03 Å and 10 Y at 3.24 to 3.98 Å", "Ni": "8 Y (4 at 2.92 and 4 at 3.03 Å) [cube]", "Zn": "9 Y at 2.83 to 3.37 Å"}, "lowest_mixture_of_other_formulas": [{"formula": "Y2Zn", "space_group": "Pnma", "share_of_atoms": 0.545, "formation_energy_eV_per_atom": -0.273, "structure_is_from": "OQMD"}, {"formula": "Y3Ni", "space_group": "Pnma", "share_of_atoms": 0.364, "formation_energy_eV_per_atom": -0.206, "structure_is_from": "the Materials Project"}, {"formula": "Y", "share_of_atoms": 0.091}], "energy_above_that_mixture_meV_per_atom": 61}, "run_times": {"relaxation_and_ground_state": ["The learned potential PET-OMat, first guess at the structure, which DFT may not use (11 atoms): 7 s on 4 vCPUs (AMD EPYC).", "r²SCAN single point (11 atoms, 36 k-points, spin-polarised): 23 s on 4 vCPUs (AMD EPYC).", "r²SCAN single point, 11 runs: from 10 s (11 atoms, 196 k-points, light settings) to 87 s (22 atoms, 98 k-points, spin-polarised, light settings) on 16 vCPUs (AMD EPYC), summing to 7.2 min.", "r²SCAN relaxation, 2 runs (spin-polarised): 43 s (11 atoms, 144 k-points, 7 steps) and 54 s (22 atoms, 72 k-points, 6 steps) on 16 vCPUs (AMD EPYC).", "r²SCAN single point with band energies (22 atoms, 168 k-points, bands at 128 k-points, spin-polarised): 1.8 min on 16 vCPUs (AMD EPYC).", "Together these used 2.9 vCPU-hours."]}}